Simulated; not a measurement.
{"formula": "La2Al2I", "space_group": "P6_3/mmc", "property": "Bader charges", "method": {"name": "r²SCAN+rVV10, with Bader's analysis of the density", "program": "our DFT code", "known_error": "In our tests on over 100 crystals, our DFT code's and VASP's mean charges of an element differed by 0.01 e in the median, and by about 0.3 e at most, in perchlorates, where our DFT code's match a calculation with all the electrons."}, "notes": ["A Bader charge is not an oxidation state: in a salt it's usually smaller, and in an alloy it also counts how the atoms share the space.", "Our own script averages the atoms' charges, and gives any maximum of the density on a bond between two like atoms of a non-metal or metalloid to those atoms.", "Electrons between the atoms, as in an electride, count as an atom's unless the density has a maximum there.", "The values leave out spin–orbit coupling."], "structure": {"cell": {"a": 4.382, "c": 17.659}, "sites": [["La", "4e", 0, 0, 0.1192], ["Al", "4f", "1/3", "2/3", 0.5064], ["I", "2c", "1/3", "2/3", 0.25]], "relaxed_in": "r²SCAN+rVV10", "starting_structure": "a measured one from the Crystallography Open Database"}, "values": {"mean_charges_e": {"La": 1.29, "Al": -0.86, "I": -0.87}, "mean_basin_volumes_Å3": {"La": 26.5, "Al": 25.4, "I": 43.0}}, "ground_state": {"method": "r²SCAN+rVV10", "program": "our DFT code", "energy_above_hull_meV_per_atom": 0, "magnetic_order": "none"}, "run_times": {"this_property": ["Our DFT code, r²SCAN+rVV10 single point with Bader charges (10 atoms, 363 k-points): 21 s on 4 vCPUs (AMD EPYC)."]}}